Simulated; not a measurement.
{"formula": "Na3MnNp2Te6", "space_group": "C2/m", "property": "band gap", "method": {"name": "HSE06, without phonons or spin–orbit coupling", "program": "The DFT code, with its own PAW data", "known_error": "We have no test on such magnets, and in our tests on four magnetic dioxides of actinides HSE06 missed the measured gap by 0.3 eV on average."}, "notes": ["HSE06 can hold up moments and open a false gap in a compound that is really a metal, as many with one d electron or a mixed valence are.", "HSE06 with spin–orbit coupling isn't set up here for magnets.", "Spin–orbit coupling, which is left out, splits a partly filled f shell, and may change this gap markedly.", "The remaining notes are on the crystal's structure and ground state.", "A partly filled 5f shell has several states in r²SCAN, and a calculation can end in one that is up to 0.1 eV per atom above the lowest, with another gap and another ranking of the magnetic orders. In our tests, r²SCAN's volumes for metals with moments on uranium, plutonium or americium ran from 6% too small to 15% too large.", "The ground state's moments on neptunium are the spins alone, without the orbital moments that spin–orbit coupling brings. The real moments on neptunium, and their order, may be quite different, and in many such metals they vanish.", "r²SCAN+rVV10 can give a metal moments that are too large, or that the real one lacks, and can choose the wrong order."], "caution": "The crystal's structure or ground state is in some doubt; see the notes after the results.", "values": {"band_gap_eV": 1.01, "gap_type": null, "least_direct_gap_eV": null, "band_gap_with_spin_orbit_eV": null}, "structure": {"cell": {"a": 7.588, "b": 13.172, "c": 7.811, "beta": 108.98}, "sites": [["Na", "2a", 0, 0, 0], ["Na", "4g", 0, 0.3287, 0], ["Mn", "2d", 0, 0.5, 0.5], ["Np", "4h", 0, 0.166, 0.5], ["Te", "4i", 0.2589, 0, 0.7322], ["Te", "8j", 0.2366, 0.3401, 0.7316]], "relaxed_in": "r²SCAN+rVV10", "starting_structure": "a calculated one from the Alexandria database"}, "ground_state": {"method": "r²SCAN+rVV10", "program": "dft", "energy_above_hull_meV_per_atom": 28, "band_gap_eV": 0.0, "band_gap_with_spin_orbit_eV": 0.0, "magnetic_order": "ferromagnetic", "kind_of_order_is_decided_in_this_method": false}, "notes_on_the_results": {"notes": ["By itself the majority spin has a gap of 1.01 eV, and the minority spin one of 2.40.", "The band edges were sought over the whole zone, but the least direct gap wasn't.", "HSE06's state is the lowest that the DFT code found in a search among other orbitals, spin states and valences, in the ground state's cell and magnetic order.", "It lies 1.9 meV per atom below the state that HSE06 reaches without a search, which has no gap.", "So the result hangs on a very small difference in energy.", "That search began from unequal moments on like atoms, after one from the ground state's moments had ended higher.", "Atoms of Np whose moments are alike in size in r²SCAN+rVV10, at about 3.67 μB, have from 3.49 to 3.89 μB in it.", "Its electrons have less symmetry than the structure, which wasn't relaxed in that state.", "A distortion would probably widen the gap.", "The search can miss a lower state, and doesn't try orders of the charges or orbitals that need a larger cell.", "The gap is from a k-mesh of 36 points, and changes by under 1% on one of 96.", "The structure was relaxed as a metal's, since r²SCAN+rVV10 leaves it no gap.", "The remaining notes are on the crystal's structure and ground state.", "The magnetic order is undecided, since the lowest states are too close to rank with confidence.", "The ground state's Fermi level lies about 0.5 eV below a gap of about 0.7 eV, with 1 hole between them for every 12 atoms. DFT can miss strong correlation in the 5f bands of neptunium, so the real states at the Fermi level may be quite different."]}, "run_times": {"this_property": ["HSE06 single point (12 atoms, 36 k-points, spin-polarised): 72 s on 16 vCPUs (Intel Xeon).", "HSE06 first search for a lower state of the electrons (12 atoms, 36 k-points, spin-polarised): 19 min on 16 vCPUs (Intel Xeon).", "HSE06 single point from unequal moments (12 atoms, 36 k-points, spin-polarised): 1.8 min on 16 vCPUs (Intel Xeon).", "HSE06 search for a lower state of the electrons (12 atoms, 36 k-points, spin-polarised): 14 min on 16 vCPUs (Intel Xeon).", "HSE06 single point with a search for the band edges (12 atoms, 36 k-points, spin-polarised): 39 s on 16 vCPUs (Intel Xeon).", "HSE06 single point with a search for the band edges, on a denser k-mesh (12 atoms, 96 k-points, spin-polarised): 3.5 min on 16 vCPUs (Intel Xeon).", "Together these used 11 vCPU-hours."]}}